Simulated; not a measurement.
{"formula": "Pd5InSe", "space_group": "P4/mmm", "property": "phonon-limited electrical resistivity", "method": {"name": "Harmonic phonons and their coupling to the electrons by linear response in r²SCAN, without spin–orbit coupling, and then the Boltzmann equation, whose result our own script scales to the converged plasma energy", "program": "dft", "known_error": "In our tests it gave 0.35 to 1.6 times the measured resistivities of 37 compounds, and typically 0.85 times."}, "notes": ["The mesh of phonons stands for a supercell 12 Å wide. The electrons' smearing of 0.4 eV, with which the phonons were calculated, can hide a weak charge-density wave. For the sums over the Fermi surface, the phonons and their coupling were interpolated onto a much denser mesh.", "The resistivity that is given without an axis is the inverse of the conductivity's mean over directions, the mean free path is a mean too, and the plasma energy a root mean square.", "In our tests on 20 superconductors, λ in r²SCAN was typically 1.5 times the value inferred from experiment."], "caution": "Some of these results are doubtful; see the notes after them.", "structure": {"cell": {"a": 4.048, "c": 7.064}, "sites": [["Pd", "1a", 0, 0, 0], ["Pd", "4i", 0, 0.5, 0.2788], ["In", "1c", 0.5, 0.5, 0], ["Se", "1b", 0, 0, 0.5]], "relaxed_in": "r²SCAN", "starting_structure": "a calculated one from the Materials Project"}, "values": {"resistivity_300K_microohm_cm": 32, "resistivity_by_axis_300K_microohm_cm": {"a": 36, "c": 26}, "resistivity_rise_300K_percent_per_K": 0.35, "resistivity_77K_microohm_cm": 5.9, "resistivity_of_8nm_wire_along_best_of_three_axes_300K_microohm_cm": 42, "current_weighted_mean_free_path_300K_nm": 7.5, "drude_lifetime_300K_fs": 13, "electronic_thermal_conductivity_by_wiedemann_franz_300K_W_per_m_K": 23, "plasma_energy_eV": 3.4, "plasma_energy_by_axis_eV": {"a": 3.3, "c": 3.6}, "root_mean_square_fermi_speed_1e6_m_per_s": 0.38, "states_of_both_spins_at_fermi_level_per_eV_per_atom": 0.52, "electron_phonon_coupling_lambda": 0.35, "transport_electron_phonon_coupling": 0.35, "phonon_energy_below_which_half_of_the_transport_coupling_lies_meV": 13, "phonon_energy_below_which_half_of_the_resistivity_at_77K_lies_meV": 11}, "ground_state": {"method": "r²SCAN", "program": "dft", "energy_above_hull_meV_per_atom": 1, "magnetic_order": "none"}, "notes_on_the_results": {"notes": ["The density of states is averaged over much less than 0.1 eV, and a mean over that range differs from it.", "In μΩ cm, the resistivity is 1207 times the transport coupling, λ_tr, over the square of the plasma energy in eV, times 0.97 for how fully 300 K excites the phonons, and times 0.91 for the rest: the current favours the states that scatter least, and the bands change within kT of the Fermi level. The rise with temperature and the value at 77 K are by Ziman's formula, which at 77 K lay 10 to 80% above the full Boltzmann equation in our tests.", "The wire is a square one along c, the best of three directions at right angles, whose walls scatter every electron diffusely. Wires in other directions may differ: in our two tests on cubic metals, they gave up to 7% more in NiAl, and about twice as much in ReO₃.", "The mean free path isn't scaled to the converged plasma energy, and its convergence with the mesh for the Fermi surface wasn't checked. With an eighth of the points on the mesh for the Fermi surface, the resistivity comes out within 1%, and changes by up to 3% along single directions, and the wire's differs by 2%. The full mesh's density of states is within 3% of the converged one. The phonons' own mesh wasn't refined. At q = (0.5, 0, 0), q = (0.5, 0, 0.5), q = (0.5, 0.5, 0) and q = (0.5, 0.5, 0.5) in the reciprocal axes of the cell that is given, where a distortion would double the primitive cell, the phonons are merely interpolated, so an instability there could be missed."]}, "run_times": {"this_property": ["r²SCAN single point, 2 runs (7 atoms): 5 s (72 k-points) and 10 s (720 k-points) on 4 vCPUs (AMD EPYC).", "r²SCAN relaxation (7 atoms, 384 k-points, 2 steps): 10 s on 4 vCPUs (AMD EPYC).", "r²SCAN DFPT electron–phonon coupling with its ground state, Boltzmann resistivity and Eliashberg equations (7 atoms, 486 k-points, 18-point q-mesh, 9,216-point fine k- and q-mesh): 6.0 min on 60 vCPUs (Intel Xeon).", "Together these used 6.0 vCPU-hours."]}}